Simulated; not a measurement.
{"title": "Solution and diffusion of N in amorphous TaC", "host": "amorphous TaC", "guest": "N", "method": "Plane-wave PAW DFT in VASP 6.6.1, as means over periodic cells of 100 to 120 atoms that learned potentials quenched. The learned potential PET-MAD-S 1.6 mapped the guest's sites and hops. r²SCAN chose among them, and relaxed the lowest site and the highest saddle. PBEsol and RPBE are single points on those structures, scaled to their own volumes of the host, and may themselves prefer others. The searches, relaxations and vibrations used 400 eV, the k-point (¼, ¼, ¼), Gaussian smearing of 0.15 eV and, for most elements, cheaper PAW files. The final single points used 500 eV, a shifted 2×2×2 mesh and smearing of 0.1 eV, extrapolated to none, with the files C_GW_new, N_GW_new, Ta_pv. Atoms were moved without spin. r²SCAN's final run was repeated from starting moments for the glass alone, and for another structure if that or a rough test of its own gained over 0.01 eV. The lower counts, and the other methods have no spin. r²SCAN favours moments, so a few μB in a cell needn't mean that the real glass is magnetic. The potential's own forces on the glass alone were subtracted from it, and we added weak springs against the glass's rearrangements, which it puts too low. Sites and tops were ranked by DFT's single points, less the potential's estimate of their further relaxation, and it also chose the steps of DFT's relaxations. The highest saddle was converged on DFT's forces, has a negative curvature along its mode, and was relaxed to both sides. The energies of the other sites and tops are r²SCAN's single points at structures that the potential relaxed, and so are too high, and can lie over the converged saddle. The chain's neighbours and jumps are all the potential's, and its sample of places is spread evenly over the potential's ranking.", "lab_check": "This sort of case hasn't been checked against measurements. For H in metallic glasses, the same calculation mostly gave barriers that were too high, by 30 to 80%, and too low a D.", "known_errors": "Six cells with H, O or F were repeated in r²SCAN in four ways: on a 3×3×3 mesh, at 600 eV with more exact PAW files, relaxed on the final settings, and in a second program (our DFT code). The activation energy of diffusion moved by at most 0.08 eV or 6%, and the solution energy by at most 0.03 eV or 14% for H, and 0.11 eV or 3% for O and F. The search can err by more. A harder map, from another seed, changed neither energy in three cells with H. In six with O or F it left the solution energy alone, and changed the activation energy by −7 to +3%, or once by −13% through a fall of the glass's own. In three with Cl it moved the solution energy by −0.9 to +0.2 eV (up to 70%), and the activation energy by −8 to +39%. Relaxing four more sites in DFT gave a lower total energy in 2 of 12 cells with O or F, by 8 and 24% of the activation energy, perhaps through falls of the glass's own. No other guest had these tests. They came before a further search, with the guest in each host atom's place, which a cell names if it had it. Between the cells of one glass, the activation energy of diffusion has a standard deviation of about 15%. The solution energy's is 0.06 eV for H in alloys and 0.2 eV in nitrides and carbides (of a typical 0.4 eV), 0.2 to 0.3 eV for N, O and F (about 10%), 0.3 to 0.4 eV for B, C and Cl (35 to 50%), and 0.2, 0.45 and 0.7 eV for He, S and Ar (about 20%). Br's is 0.7 eV, as large as its typical value. A smaller difference between two hosts may be chance.", "the_host": {"cells": "3 periodic cells with no surface, chosen from four or five for a low energy and no strong Bragg peak, though so small a cell can be partly ordered or demixed. Learned potentials quenched them from the melt (NEP89, under 1 GPa, at about 800 K/ps; PET-MAD-S 1.6 at about 400 K/ps). The learned PET-MAD-S 1.6 annealed each briefly and kept whichever of 440 or more local disturbances, swaps of unlike atoms among them, lowered it, and r²SCAN relaxed it to about zero stress, in our DFT code, which also gave its density and modulus. Such a glass can still settle further, and a deposited film can be more porous, less pure or crystalline.", "atoms_in_a_cell": {"C": 56, "Ta": 56}, "density_g_cm3": 13.17, "rough_bulk_modulus_GPa": 240.0}, "definitions": "The guest is one added, neutral atom in a cell of fixed size. No atom is taken out, so a slow reaction with the film could end lower. Its solution energy is that of the lowest site found, over the glass and one atom's share of N₂ gas, in the same method. The activation energy of permeation is that of the highest saddle on the lowest chain of hops found that repeats without end, in whichever direction is easiest, from the same zero, and can be negative. That of diffusion is the difference of the two. Both are for a dilute guest that has found the lowest site, with no pores, surfaces or other guests, and none of the three includes vibrations. A chain restores the glass once in each period, so any easier way that leaves it changed, as by trading places with its atoms, is missed. Sites at which the potential shows that the glass has had a fall of its own aren't used. Where DFT still finds that the glass's moves at the site or the saddle lower it without the guest, that energy counts from the lower glass. The guest's own damage can hide such a fall, and none is taken out of the total energies of the chain and the other places. Vibrations are the guest's own, harmonic, with the host held, and at the saddle the two highest count. All three can be real there, since the unstable mode also moves the host. A zero-point term is to be added to its energy. D can be off by several orders of magnitude, and by most when cold. It's the chain's mean squared jump times the quantum harmonic rate from the lowest site over the highest saddle, with no tunnelling, no other sites filled and no other saddles. Its mean over the cells is geometric. A partial volume comes from the rise in pressure and the host's rough bulk modulus, and so does the estimated change at a relaxed volume, which isn't included in any value. Neighbours are at most 15% farther than the nearest atom, or 28% once each distance is divided by the sum of the two covalent radii. atoms_near gives the x, y and z from the guest, in Å, of the atoms within 3.4 Å. Charges are Bader's.", "means_over_the_cells": {"solution_energy_eV": {"r²SCAN": -1.94, "PBEsol": -2.07, "RPBE": -1.32}, "activation_energy_of_permeation_eV": {"r²SCAN": 1.88, "PBEsol": 1.75, "RPBE": 2.17}, "activation_energy_of_diffusion_eV": {"r²SCAN": 3.82, "PBEsol": 3.83, "RPBE": 3.49}, "zero-point_terms_eV": {"r²SCAN": {"solution_energy": 0.02, "activation_energy_of_permeation": 0.02, "activation_energy_of_diffusion": 0.0}}, "log10_of_D_in_m²_per_s": {"25 °C": {"r²SCAN": -71.6, "PBEsol": -71.7, "RPBE": -65.9, "spread": 5.7}, "100 °C": {"r²SCAN": -58.6, "PBEsol": -58.6, "RPBE": -54.0, "spread": 4.6}, "400 °C": {"r²SCAN": -35.5, "PBEsol": -35.5, "RPBE": -33.0, "spread": 2.5}}, "log10_of_the_ideal_gas's_pressure_in_bar_that_half_fills_the_lowest_site": {"25 °C": {"r²SCAN": -56.9, "PBEsol": -61.4, "RPBE": -35.9, "spread": 25.4}, "100 °C": {"r²SCAN": -43.7, "PBEsol": -47.2, "RPBE": -26.9, "spread": 20.3}, "400 °C": {"r²SCAN": -20.3, "PBEsol": -22.3, "RPBE": -11.0, "spread": 11.3}}}, "methods_agree_on_the_sign_of": {"solution_energy": true, "activation_energy_of_permeation": true}, "methods'_spread_as_a_%_of_the_activation_energy_of_diffusion": 9, "by_cell": {"cell 1": {"search": "On the potential, 220 starts, 100 shakes of the lower sites and 705 rough paths gave sites at 162 places over 1 Å apart, and 58 saddles. No saddles were found to join 33 of the paths that were refined, which count by their highest points. Of its 268 minima, 10 weren't used, as the glass there had made a move that, on the potential, also lowers it without the guest. In its further search for the lowest site, 1383 starts had the guest in a host atom's place, and that atom in a hole beside it.", "solution_energy_eV": {"r²SCAN": -2.43, "PBEsol": -2.51, "RPBE": -1.73}, "activation_energy_of_permeation_eV": {"PBEsol": 1.95, "RPBE": 2.12}, "activation_energy_of_diffusion_eV": {"r²SCAN": 4.21, "PBEsol": 4.46, "RPBE": 3.85}, "r²SCAN": {"lowest_site": {"neighbours_Å": "Ta 2.09, Ta 2.10, Ta 2.21, Ta 2.23, Ta 2.45", "charge_e": -1.61, "cell's_moment_μB": {"with_the_guest": 0.0, "glass_alone": 0.0}, "wavenumbers_per_cm": "453, 519, 552", "partial_volume_Å³": 1.9, "estimated_change_at_a_relaxed_volume_eV": -0.01, "host's_largest_move_Å": "C 2.02", "without_the_guest": "the glass relaxes to another state, at -0.23 eV on the searches' settings", "atoms_near": "Ta -0.37 1.62 -1.27; Ta -1.64 -1.21 -0.52; Ta 1.71 -1.15 -0.80; Ta -1.22 0.86 1.66; Ta 1.61 -0.10 1.85; C 1.26 -2.13 1.16; C -1.56 -0.09 -2.32; C -0.65 2.73 0.57; C 2.95 0.51 -0.02; C -3.06 -0.14 0.41; C 1.09 1.05 -2.85; C -0.10 -0.21 3.24; Ta -0.52 -2.17 2.43"}, "highest_saddle": {"neighbours_Å": "Ta 1.91, Ta 1.98, Ta 2.00", "charge_e": -1.45, "cell's_moment_μB": {"with_the_guest": 0.0, "glass_alone": 0.0}, "wavenumbers_per_cm": "159i, 669, 798", "partial_volume_Å³": 17.5, "estimated_change_at_a_relaxed_volume_eV": -0.26, "host's_largest_move_Å": "C 0.45", "without_the_guest": "the glass relaxes back", "atoms_near": "Ta -0.06 -1.07 -1.57; Ta 1.67 0.93 0.49; Ta -1.69 0.62 0.88; C 0.06 1.40 2.02; C 1.48 -2.09 -0.02; C -2.26 -1.31 -0.04; C 1.12 2.46 -0.87; Ta -0.86 2.01 -1.89; C -1.34 0.10 -2.92; C -1.79 2.76 -0.13; C 1.65 -0.73 -2.80; Ta 0.00 3.25 0.79; C -2.80 1.76 -0.60; Ta -1.65 -2.37 1.76; C 3.26 0.49 -0.83"}, "total_energies_over_the_lowest_site's_on_the_searches'_settings_eV": {"an_even_sample_of_the_places": [["5 Ta", 2.27], ["1 C, 4 Ta", 2.44], ["1 C, 3 Ta", 2.88], ["3 Ta", 3.71], ["1 C, 4 Ta", 3.87], ["1 C, 3 Ta", 4.69], ["1 C, 4 Ta", 4.91], ["1 C, 4 Ta", 4.82], ["1 C, 4 Ta", 5.21], ["2 C, 4 Ta", 5.65]], "one_period_of_the_chain": [{"from": "1 C, 4 Ta", "site_eV": 3.61, "jump_Å": 2.0, "through": "3 Ta", "converged_saddle_eV": 4.61}, {"from": "4 Ta", "site_eV": 2.64, "jump_Å": 1.5, "through": "1 C, 5 Ta", "top_eV": 4.25}, {"from": "1 C, 4 Ta", "site_eV": 2.93, "jump_Å": 2.4, "through": "1 C, 3 Ta", "rough_path's_top_eV": 3.76}, {"from": "3 Ta", "site_eV": 1.32, "jump_Å": 0.3, "saddle": "none on the potential"}, {"from": "4 Ta", "site_eV": 1.13, "jump_Å": 0.2, "through": "4 Ta", "top_eV": 2.33}, {"from": "3 Ta", "site_eV": 1.63, "jump_Å": 0.1, "through": "3 Ta", "top_eV": 1.63}, {"from": "3 Ta", "site_eV": 1.32, "jump_Å": 1.8, "through": "3 Ta", "top_eV": 2.73}, {"from": "4 Ta", "site_eV": 2.31, "jump_Å": 2.6, "through": "1 C, 3 Ta", "rough_path's_top_eV": 3.3}, {"from": "1 C, 4 Ta", "site_eV": 3.15, "jump_Å": 1.5, "through": "1 C, 3 Ta", "top_eV": 3.33}, {"from": "1 C, 3 Ta", "site_eV": 2.53, "jump_Å": 2.5, "through": "1 C, 2 Ta", "top_eV": 3.45}, {"from": "5 Ta", "site_eV": 1.41, "jump_Å": 0.1, "saddle": "none on the potential"}, {"from": "5 Ta", "site_eV": 1.94, "jump_Å": 2.0, "through": "1 C, 3 Ta", "top_eV": 4.06}, {"from": "1 C, 3 Ta", "site_eV": 2.88, "jump_Å": 1.2, "through": "1 C, 4 Ta", "rough_path's_top_eV": 4.74}, {"from": "1 C, 3 Ta", "site_eV": 3.55, "jump_Å": 0.4, "through": "1 C, 4 Ta", "top_eV": 3.67}, {"from": "1 C, 4 Ta", "site_eV": 3.69, "jump_Å": 0.2, "through": "1 C, 4 Ta", "top_eV": 4.13}, {"from": "4 Ta", "site_eV": 2.41, "jump_Å": 0.5, "through": "1 C, 4 Ta", "top_eV": 2.92}, {"from": "1 C, 4 Ta", "site_eV": 1.99, "jump_Å": 1.0, "through": "1 C, 3 Ta", "top_eV": 2.85}, {"from": "1 C, 3 Ta", "site_eV": 2.73, "jump_Å": 1.6, "through": "1 C, 3 Ta", "top_eV": 3.73}, {"from": "1 C, 2 Ta", "site_eV": 3.06, "jump_Å": 1.6, "through": "1 C, 2 Ta", "top_eV": 3.76}, {"from": "4 Ta", "site_eV": 1.99, "jump_Å": 0.1, "through": "3 Ta", "top_eV": 3.57}, {"from": "4 Ta", "site_eV": 2.47, "jump_Å": 0.1, "through": "4 Ta", "top_eV": 2.55}, {"from": "4 Ta", "site_eV": 2.14, "jump_Å": 1.1, "through": "1 C, 4 Ta", "rough_path's_top_eV": 4.17}, {"from": "1 C, 4 Ta", "site_eV": 4.26, "jump_Å": 2.0, "through": "1 C, 3 Ta", "top_eV": 4.53}, {"from": "1 C, 6 Ta", "site_eV": 3.4, "jump_Å": 0.7, "through": "1 C, 4 Ta", "top_eV": 4.03}]}}}, "cell 2": {"search": "On the potential, 220 starts, 100 shakes of the lower sites and 812 rough paths gave sites at 163 places over 1 Å apart, and 67 saddles. No saddles were found to join 31 of the paths that were refined, which count by their highest points. In its further search for the lowest site, 1420 starts had the guest in a host atom's place, and that atom in a hole beside it.", "solution_energy_eV": {"r²SCAN": -1.9, "PBEsol": -2.05, "RPBE": -1.35}, "activation_energy_of_permeation_eV": {"r²SCAN": 2.02, "PBEsol": 1.77, "RPBE": 2.33}, "activation_energy_of_diffusion_eV": {"r²SCAN": 3.92, "PBEsol": 3.82, "RPBE": 3.69}, "r²SCAN": {"lowest_site": {"neighbours_Å": "Ta 1.92, Ta 2.05, Ta 2.06", "charge_e": -1.51, "cell's_moment_μB": {"with_the_guest": 0.0, "glass_alone": 0.0}, "wavenumbers_per_cm": "272, 443, 767", "partial_volume_Å³": 3.8, "estimated_change_at_a_relaxed_volume_eV": -0.03, "host's_largest_move_Å": "C 5.10", "without_the_guest": "the glass relaxes to another state, at +0.10 eV on the searches' settings", "atoms_near": "Ta 0.34 -0.48 1.83; Ta -1.15 1.69 -0.20; Ta 0.58 0.15 -1.97; C 1.06 2.10 -1.20; Ta -2.50 -0.95 1.15; C -0.80 -2.26 1.71; C -2.84 0.48 -0.61; C -0.80 -1.29 -2.72; Ta 2.84 -1.59 -0.22; C 2.26 -1.09 -2.17; C 2.20 -1.47 2.00"}, "highest_saddle": {"neighbours_Å": "C 1.46, Ta 1.93, Ta 1.96, Ta 2.46", "charge_e": -1.45, "cell's_moment_μB": {"with_the_guest": 0.0, "glass_alone": 0.0}, "wavenumbers_per_cm": "40i, 564, 944", "partial_volume_Å³": 9.0, "estimated_change_at_a_relaxed_volume_eV": -0.09, "host's_largest_move_Å": "Ta 0.41", "without_the_guest": "the glass relaxes back"}, "total_energies_over_the_lowest_site's_on_the_searches'_settings_eV": {"an_even_sample_of_the_places": [["4 Ta", 1.76], ["1 C, 4 Ta", 2.61], ["4 Ta", 2.54], ["1 C, 4 Ta", 3.43], ["1 C, 3 Ta", 3.4], ["1 C, 4 Ta", 3.58], ["1 C, 3 Ta", 3.29], ["1 C, 4 Ta", 4.32], ["1 C, 3 Ta", 4.62], ["1 C, 4 Ta", 4.78]], "one_period_of_the_chain": [{"from": "1 C, 4 Ta", "site_eV": 2.65, "jump_Å": 3.0, "through": "1 C, 2 Ta", "converged_saddle_eV": 4.01}, {"from": "6 Ta", "site_eV": 1.5, "jump_Å": 2.0, "through": "4 Ta", "top_eV": 4.08}, {"from": "1 C, 5 Ta", "site_eV": 3.46, "jump_Å": 2.4, "through": "4 Ta", "top_eV": 4.1}, {"from": "4 Ta", "site_eV": 0.98, "jump_Å": 2.3, "through": "3 Ta", "top_eV": 3.7}, {"from": "4 Ta", "site_eV": 2.33, "jump_Å": 3.2, "through": "1 C, 3 Ta", "rough_path's_top_eV": 3.84}, {"from": "4 Ta", "site_eV": 1.23, "jump_Å": 1.5, "through": "4 Ta", "top_eV": 2.85}, {"from": "5 Ta", "site_eV": 2.2, "jump_Å": 0.1, "through": "5 Ta", "top_eV": 2.83}, {"from": "5 Ta", "site_eV": 2.85, "jump_Å": 2.2, "through": "3 Ta", "top_eV": 3.96}, {"from": "5 Ta", "site_eV": 2.36, "jump_Å": 1.7, "through": "3 Ta", "rough_path's_top_eV": 3.38}, {"from": "4 Ta", "site_eV": 2.73, "jump_Å": 0.1, "through": "4 Ta", "top_eV": 2.71}, {"from": "4 Ta", "site_eV": 2.58, "jump_Å": 1.4, "through": "3 Ta", "top_eV": 3.44}, {"from": "5 Ta", "site_eV": 2.57, "jump_Å": 0.6, "through": "5 Ta", "top_eV": 2.52}, {"from": "5 Ta", "site_eV": 2.0, "jump_Å": 0.3, "through": "1 C, 5 Ta", "top_eV": 2.76}, {"from": "1 C, 6 Ta", "site_eV": 2.41, "jump_Å": 1.1, "through": "1 C, 6 Ta", "top_eV": 2.54}, {"from": "1 C, 4 Ta", "site_eV": 2.61, "jump_Å": 1.9, "through": "1 C, 4 Ta", "rough_path's_top_eV": 3.31}, {"from": "4 Ta", "site_eV": 1.76, "jump_Å": 0.6, "through": "5 Ta", "top_eV": 2.28}, {"from": "5 Ta", "site_eV": 2.28, "jump_Å": 2.0, "through": "4 Ta", "rough_path's_top_eV": 2.82}, {"from": "1 C, 4 Ta", "site_eV": 2.32, "jump_Å": 1.7, "through": "1 C, 3 Ta", "top_eV": 3.82}, {"from": "1 C, 3 Ta", "site_eV": 3.39, "jump_Å": 1.8, "saddle": "none on the potential"}, {"from": "5 Ta", "site_eV": 0.84, "jump_Å": 1.3, "through": "4 Ta", "top_eV": 1.23}, {"from": "4 Ta", "site_eV": 1.12, "jump_Å": 2.9, "through": "1 C, 4 Ta", "rough_path's_top_eV": 2.94}]}}}, "cell 3": {"search": "On the potential, 220 starts, 100 shakes of the lower sites and 763 rough paths gave sites at 157 places over 1 Å apart, and 68 saddles. No saddles were found to join 34 of the paths that were refined, which count by their highest points. In its further search for the lowest site, 1409 starts had the guest in a host atom's place, and that atom in a hole beside it.", "solution_energy_eV": {"r²SCAN": -1.49, "PBEsol": -1.66, "RPBE": -0.88}, "activation_energy_of_permeation_eV": {"r²SCAN": 1.85, "PBEsol": 1.54, "RPBE": 2.05}, "activation_energy_of_diffusion_eV": {"r²SCAN": 3.34, "PBEsol": 3.2, "RPBE": 2.92}, "r²SCAN": {"lowest_site": {"neighbours_Å": "Ta 2.08, Ta 2.15, Ta 2.16, Ta 2.26, Ta 2.39", "charge_e": -1.67, "cell's_moment_μB": {"with_the_guest": 0.0, "glass_alone": 0.0}, "wavenumbers_per_cm": "378, 498, 607", "partial_volume_Å³": 1.7, "estimated_change_at_a_relaxed_volume_eV": -0.01, "host's_largest_move_Å": "C 0.18", "without_the_guest": "the glass relaxes back", "atoms_near": "Ta -0.58 -1.50 1.31; Ta -1.04 -0.51 -1.81; Ta 0.42 2.11 -0.25; Ta 1.66 -1.09 -1.07; Ta -2.08 0.89 0.77; C -2.43 -1.07 -0.36; C 1.50 1.61 1.56; C -0.13 -2.42 -1.94; Ta -0.11 0.97 3.01; C 1.11 -1.10 2.82; C 2.75 0.72 -1.65; C -1.71 2.86 -0.30; Ta 2.71 -0.01 2.00"}, "highest_saddle": {"neighbours_Å": "C 1.35, Ta 2.01, Ta 2.06", "charge_e": -1.5, "cell's_moment_μB": {"with_the_guest": 0.0, "glass_alone": 0.0}, "wavenumbers_per_cm": "162i, 679, 958", "partial_volume_Å³": 9.7, "estimated_change_at_a_relaxed_volume_eV": -0.11, "host's_largest_move_Å": "C 0.48", "without_the_guest": "the glass relaxes back"}, "total_energies_over_the_lowest_site's_on_the_searches'_settings_eV": {"an_even_sample_of_the_places": [["4 Ta", 1.13], ["4 Ta", 1.54], ["1 C, 4 Ta", 2.53], ["1 C, 5 Ta", 2.66], ["1 C, 3 Ta", 2.85], ["1 C, 3 Ta", 3.13], ["1 C, 4 Ta", 3.43], ["1 C, 4 Ta", 3.98], ["1 C, 3 Ta", 4.2], ["1 C, 4 Ta", 4.82]], "one_period_of_the_chain": [{"from": "1 C, 4 Ta", "site_eV": 2.47, "jump_Å": 1.8, "through": "1 C, 2 Ta", "converged_saddle_eV": 3.38}, {"from": "1 C, 4 Ta", "site_eV": 2.93, "jump_Å": 0.3, "through": "1 C, 4 Ta", "top_eV": 2.98}, {"from": "1 C, 4 Ta", "site_eV": 2.93, "jump_Å": 0.9, "through": "1 C, 5 Ta", "top_eV": 2.98}, {"from": "1 C, 5 Ta", "site_eV": 2.66, "jump_Å": 0.4, "through": "1 C, 5 Ta", "top_eV": 3.1}, {"from": "5 Ta", "site_eV": 2.21, "jump_Å": 0.7, "saddle": "none on the potential"}, {"from": "4 Ta", "site_eV": 2.08, "jump_Å": 1.8, "through": "3 Ta", "top_eV": 2.59}, {"from": "4 Ta", "site_eV": 1.59, "jump_Å": 0.1, "through": "1 C, 4 Ta", "top_eV": 2.57}, {"from": "1 C, 4 Ta", "site_eV": 2.3, "jump_Å": 3.7, "through": "1 C, 3 Ta", "rough_path's_top_eV": 3.75}, {"from": "1 C, 3 Ta", "site_eV": 1.51, "jump_Å": 0.4, "through": "1 C, 4 Ta", "top_eV": 1.61}, {"from": "1 C, 4 Ta", "site_eV": 1.71, "jump_Å": 1.8, "through": "1 C, 3 Ta", "rough_path's_top_eV": 2.93}, {"from": "1 C, 2 Ta", "site_eV": 2.03, "jump_Å": 0.4, "through": "1 C, 2 Ta", "top_eV": 2.08}, {"from": "1 C, 2 Ta", "site_eV": 2.15, "jump_Å": 2.2, "through": "1 C, 3 Ta", "rough_path's_top_eV": 3.24}, {"from": "1 C, 4 Ta", "site_eV": 1.75, "jump_Å": 1.7, "through": "3 Ta", "rough_path's_top_eV": 3.0}, {"from": "4 Ta", "site_eV": 2.54, "jump_Å": 1.5, "through": "3 Ta", "top_eV": 2.66}, {"from": "5 Ta", "site_eV": 1.75, "jump_Å": 0.5, "through": "1 C, 5 Ta", "top_eV": 2.79}, {"from": "1 C, 5 Ta", "site_eV": 2.58, "jump_Å": 0.6, "through": "1 C, 4 Ta", "top_eV": 2.92}, {"from": "1 C, 4 Ta", "site_eV": 2.82, "jump_Å": 1.1, "through": "1 C, 4 Ta", "top_eV": 3.21}, {"from": "1 C, 4 Ta", "site_eV": 3.02, "jump_Å": 0.0, "saddle": "none on the potential"}, {"from": "1 C, 4 Ta", "site_eV": 2.84, "jump_Å": 0.2, "through": "1 C, 4 Ta", "top_eV": 2.93}, {"from": "1 C, 4 Ta", "site_eV": 3.11, "jump_Å": 1.5, "through": "1 C, 4 Ta", "top_eV": 3.34}, {"from": "1 C, 4 Ta", "site_eV": 2.39, "jump_Å": 1.3, "through": "1 C, 4 Ta", "rough_path's_top_eV": 2.76}, {"from": "3 Ta", "site_eV": 2.43, "jump_Å": 1.1, "through": "4 Ta", "rough_path's_top_eV": 2.16}, {"from": "4 Ta", "site_eV": 1.84, "jump_Å": 1.5, "through": "3 Ta", "rough_path's_top_eV": 2.92}, {"from": "5 Ta", "site_eV": 2.69, "jump_Å": 1.0, "through": "5 Ta", "top_eV": 2.65}, {"from": "4 Ta", "site_eV": 1.54, "jump_Å": 2.1, "through": "4 Ta", "rough_path's_top_eV": 2.52}, {"from": "4 Ta", "site_eV": 1.13, "jump_Å": 1.6, "through": "4 Ta", "top_eV": 2.66}, {"from": "2 C, 5 Ta", "site_eV": 2.28, "jump_Å": 0.6, "through": "1 C, 5 Ta", "top_eV": 2.41}, {"from": "1 C, 4 Ta", "site_eV": 1.97, "jump_Å": 2.0, "through": "1 C, 2 Ta", "top_eV": 2.43}, {"from": "1 C, 4 Ta", "site_eV": 1.83, "jump_Å": 2.0, "through": "3 Ta", "rough_path's_top_eV": 3.12}, {"from": "4 Ta", "site_eV": 1.77, "jump_Å": 2.0, "through": "3 Ta", "top_eV": 3.15}, {"from": "6 Ta", "site_eV": 0.99, "jump_Å": 1.8, "through": "1 C, 4 Ta", "top_eV": 3.05}, {"from": "1 C, 3 Ta", "site_eV": 2.61, "jump_Å": 1.2, "through": "1 C, 3 Ta", "top_eV": 3.22}]}}}}, "doubts": ["Some of these results are doubtful; see the notes after them."], "notes_on_the_results": {"doubts": ["In cell 1, some or all of the glass's moves at the lowest site lead, without the guest, to a state 0.26 eV lower in r²SCAN. That energy counts from the lower glass, and the values that rest on it are unsure by as much.", "In cell 1, the guest at another site set off a fall of the glass's own, of 0.80 eV in r²SCAN on the searches' settings, so this cell isn't fully settled. Counted from that lower glass, the site was less deep. That glass's own saddles weren't calculated, so the activation energies are unsure by about as much as the fall.", "In cell 1, at the lowest site one of the host's C atoms has moved 2.0 Å, to another place. The search can miss lower sites of that sort, and the way to this one wasn't calculated.", "In cell 1, a site of the chain moved over 1 Å from all its sites when DFT relaxed it, so the chain may not join there as it does on the potential.", "In cell 2, at the lowest site one of the host's C atoms has moved 5.1 Å, to another place. The search can miss lower sites of that sort, and the way to this one wasn't calculated.", "In cell 3, the guest at another site set off a fall of the glass's own, of 0.21 eV in r²SCAN on the searches' settings, so this cell isn't fully settled. Counted from that lower glass, the site was less deep. That glass's own saddles weren't calculated, so the activation energies are unsure by about as much as the fall."]}, "run_times": ["r²SCAN relaxation of the glass alone, in VASP, 3 runs (112 atoms): 308 to 386 s each on 16 vCPUs (AMD EPYC, Intel Xeon).", "a map of the guest's sites and hops on the learned potential PET-MAD-S 1.6, 3 runs (113 atoms): 5,271 to 6,971 s each on 32 vCPUs (AMD EPYC, Intel Xeon).", "r²SCAN single points, relaxations and vibrations at the guest's sites, in VASP, 6 runs (113 atoms): 581 to 3,039 s each on 32 vCPUs (AMD EPYC, Intel Xeon).", "final r²SCAN single point without spin, in VASP, 11 runs (112 to 113 atoms): 530 to 1,001 s each on 32 vCPUs (AMD EPYC, Intel Xeon).", "final r²SCAN single point with spin, in VASP, 3 runs (112 atoms): 1,520 to 1,691 s each on 32 vCPUs (AMD EPYC, Intel Xeon).", "r²SCAN single points with and without spin, in VASP, 8 runs (112 to 113 atoms): 305 to 605 s each on 16 vCPUs (AMD EPYC, Intel Xeon).", "final PBEsol single point without spin, in VASP, 11 runs (112 to 113 atoms): 289 to 476 s each on 32 vCPUs (AMD EPYC, Intel Xeon).", "final RPBE single point without spin, in VASP, 11 runs (112 to 113 atoms): 273 to 463 s each on 32 vCPUs (AMD EPYC).", "r²SCAN relaxation of the glass with its guest taken out, in VASP, 12 runs (112 atoms): 351 to 1,225 s each on 16 vCPUs (AMD EPYC, Intel Xeon).", "r²SCAN single points, saddles and vibrations along the guest's chains of hops, in VASP, 3 runs (113 atoms): 5,698 to 14,804 s each on 32 vCPUs (AMD EPYC, Intel Xeon).", "the guest in the host's atoms' places, on the learned potential PET-MAD-S 1.6, 3 runs (113 atoms): 1,565 to 2,080 s each on 32 vCPUs (AMD EPYC, Intel Xeon).", "r²SCAN single points of the guest's gas or crystal, in VASP (2 atoms): 238 s on 16 vCPUs (Intel Xeon).", "PBEsol single points of the guest's gas or crystal, in VASP (2 atoms): 214 s on 16 vCPUs (AMD EPYC).", "RPBE single points of the guest's gas or crystal, in VASP (2 atoms): 328 s on 16 vCPUs (AMD EPYC)."]}